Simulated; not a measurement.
{"material": "amorphous SiO₂/largely crystalline HfO₂ with an oxide layer of 50% Ca and 50% V", "family": "dipole layers between amorphous silica and largely crystalline hafnia", "design": {"dopant": "V", "codopant": "Ca", "share": 50}, "added_cations_1e14_per_cm2": {"Ca": 3.63, "V": 3.63}, "method": "Learned potentials made this structure. NEP89 quenched the two films, and PET-MAD relaxed them, and then, with every mass set to 25 u, melted the middle of the stack at 5000 K, held it at 3200 K for 4.5 ps, cooled it to 1400 K in 9 ps and then to 100 K, and relaxed it. r²SCAN at 500 eV (PAW, Γ point, dipole correction) then relaxed it for up to 12 steps, towards 0.12 eV/Å. Atoms tagged 0 stayed where the potentials put them, and those tagged 2 moved as one body. The undoped stacks' and crystalline oxides' values were calculated beforehand in the DFT code, with the same PAW files. A threshold shift is the vacuum step of a blank, which is the same stack with a layer of HfO₂, less this stack's.", "check_against_measurements": "This method missed its check: for six elements, differences between mean shifts were 0.32 V off, where 0.25 was allowed and predicting no change gives 0.44. That supports a large change's direction, and not its size. The other quantities are unchecked. No measured shift was compared for Ca. No measured shift was compared for V.", "limits": "There is no silicon channel, gate metal or fixed charge, and the layer was put at the interface by hand. The potentials have no explicit long-range electrostatics. PET-MAD's energies favour large dipoles more than r²SCAN's do, so it probably exaggerates differences between layers. The slab's free faces can set its gap. The melt's height is fixed by an assumed volume for each oxide, which the added thickness mostly repeats.", "note": "This is one small glass. Its step scatters from glass to glass by 0.6 to 1.2 V, depending on the layer, so only the mean of many is a prediction. A state's shares are as the DFT code divides it among the atoms, and another division would give other shares.", "zero_of_the_shifts": "The blank only adds HfO₂ to HfO₂, which should shift nothing, yet its vacuum step lies 0.26 ± 0.05 V from that of the stack with no layer, for an unknown cause. So the zero of these shifts is unsure by about that much, and those from the blank were mostly more negative than the measured ones.", "threshold_shift_of_all_cells_V": {"mean": -0.454, "standard_error": 0.074, "cells": 126, "mean_from_the_stack_with_no_layer": -0.197}, "r2SCAN": {"vacuum_step_hafnia_less_silica_eV": 0.206, "slab_gap_eV": 1.798, "highest_filled_state_shares": {"O": 0.95, "Si": 0.0, "Hf": 0.04, "V": 0.0, "Ca": 0.0}, "lowest_empty_state_shares": {"O": 0.28, "Si": 0.01, "Hf": 0.02, "V": 0.69, "Ca": 0.0}, "threshold_shift_V": -1.756, "largest_force_left_eV_per_angstrom": 0.099, "dopants": {"Ca": {"effective_coordination_number": 4.99, "oxygen_bond_angstrom": 2.352, "share_of_its_oxygens_on_Si": 0.17, "share_of_its_oxygens_on_Hf": 0.72}, "V": {"effective_coordination_number": 3.83, "oxygen_bond_angstrom": 1.726, "share_of_its_oxygens_on_Si": 0.35, "share_of_its_oxygens_on_Hf": 0.53}}, "Si_O_Si_bridges": 44, "oxygens_on_one_Si": 8, "O_O_bonds": 0}, "structure_from_the_learned_potentials": {"cell_angstrom": [10.5, 10.5, 29.0], "elements": "O O Si O O O O O O O Si O O O Si Si O O Si Si O O Si Si O O Si O Si Si O Si Si Si Si Si O Si Si O Si O Si O O O O O Si O O O O O O Si O O O O O O O Si O O Si O O O O O Hf O O Hf O O O O O Hf Hf Hf O Hf O O O O Hf O O O Hf O O Hf Hf O O O O O O O Hf O O O Hf Hf Hf O O O O O O O O Hf O O O Hf Hf Hf O Hf O Hf O O Hf O O O O Hf Hf Hf O O V Ca O O O Ca O V O Ca O O O O V V Ca O O O O O", "tags": "0101110100101101000010010111110001110000000001010000111101111101111110002112122122111122222122111122112112122111211221212211211212222112112212211111111111111111111111", "positions_angstrom": [[8.918, 8.432, 8.251], [3.262, 0.076, 12.069], [9.775, 1.052, 7.018], [7.983, 10.147, 10.01], [9.104, 9.971, 13.267], [5.612, 0.605, 10.888], [4.837, 8.443, 7.849], [9.749, 7.408, 13.029], [6.283, 1.078, 8.465], [0.777, 1.049, 6.43], [6.503, 7.864, 11.912], [5.702, 6.305, 5.421], [0.767, 0.433, 10.992], [5.07, 6.374, 9.788], [7.134, 6.383, 6.293], [1.658, 10.333, 12.21], [3.78, 4.45, 5.166], [2.109, 9.531, 5.305], [1.842, 8.138, 6.147], [5.511, 2.351, 7.82], [7.192, 8.305, 13.304], [2.535, 3.349, 7.12], [4.111, 5.93, 5.817], [8.737, 3.381, 10.282], [6.579, 3.515, 7.597], [1.392, 8.726, 12.286], [0.444, 1.496, 9.82], [3.452, 5.933, 11.617], [8.753, 8.463, 13.791], [8.611, 8.657, 9.82], [4.159, 5.885, 7.441], [8.142, 3.76, 7.319], [2.794, 3.078, 8.689], [2.52, 4.24, 14.253], [2.144, 5.046, 11.303], [0.293, 7.609, 11.787], [8.94, 2.442, 6.718], [2.239, 0.499, 6.004], [9.228, 8.556, 6.661], [8.087, 7.658, 5.891], [5.133, 6.892, 8.284], [8.111, 5.044, 6.294], [3.501, 2.99, 5.855], [4.367, 2.756, 8.888], [4.866, 2.257, 6.345], [10.239, 2.804, 10.483], [2.849, 6.98, 5.498], [5.428, 4.09, 11.495], [3.508, 9.333, 8.179], [3.264, 0.193, 7.285], [6.653, 6.576, 7.835], [2.259, 8.384, 7.716], [7.481, 7.785, 10.615], [10.011, 8.303, 10.548], [2.128, 4.082, 12.654], [4.417, 10.037, 11.088], [0.204, 7.961, 6.203], [2.367, 4.253, 9.86], [7.664, 2.179, 10.327], [6.004, 6.37, 12.212], [5.163, 8.728, 11.654], [1.339, 0.655, 13.597], [8.663, 4.085, 8.83], [6.902, 0.833, 9.935], [3.591, 9.7, 9.728], [8.278, 4.29, 11.566], [4.968, 5.642, 11.221], [1.858, 1.849, 9.14], [0.925, 6.154, 11.351], [9.102, 10.183, 6.408], [2.8, 1.732, 5.073], [9.939, 0.973, 8.638], [10.306, 8.027, 23.501], [5.12, 10.452, 20.265], [10.498, 2.46, 18.148], [6.806, 2.78, 23.503], [10.253, 5.223, 18.359], [1.559, 4.073, 23.875], [3.306, 1.304, 22.113], [8.533, 7.862, 20.148], [10.304, 9.279, 21.917], [3.306, 2.778, 23.501], [5.117, 1.166, 18.534], [10.248, 9.122, 19.791], [1.612, 7.941, 19.838], [8.54, 6.465, 18.727], [8.556, 1.634, 23.927], [3.306, 6.555, 22.115], [6.807, 6.554, 22.115], [8.554, 9.323, 23.875], [8.556, 5.442, 22.402], [8.574, 10.368, 20.185], [10.307, 6.557, 22.111], [1.555, 1.632, 23.925], [1.481, 1.167, 18.543], [9.863, 1.216, 15.53], [3.241, 5.303, 18.384], [10.287, 3.702, 19.737], [3.306, 8.028, 23.502], [5.056, 1.632, 23.927], [1.464, 10.445, 20.256], [1.532, 5.169, 20.272], [10.305, 1.306, 22.114], [3.635, 7.822, 18.008], [6.866, 5.168, 18.211], [5.057, 6.882, 23.927], [5.108, 6.494, 18.602], [6.805, 9.278, 21.918], [10.305, 4.029, 21.921], [5.095, 7.93, 20.062], [6.855, 9.11, 19.807], [8.294, 1.061, 14.07], [6.807, 8.027, 23.502], [4.953, 6.183, 16.48], [9.859, 2.427, 13.374], [5.052, 4.073, 23.876], [8.552, 4.074, 23.877], [6.606, 10.321, 18.175], [6.806, 1.305, 22.115], [4.972, 2.648, 19.951], [8.558, 6.882, 23.927], [5.056, 0.192, 22.402], [10.133, 7.708, 18.199], [1.688, 2.635, 19.974], [3.306, 4.028, 21.917], [3.29, 3.888, 19.83], [6.808, 3.736, 19.723], [1.555, 0.192, 22.4], [5.086, 5.187, 20.229], [5.056, 5.442, 22.403], [5.055, 9.322, 23.875], [8.554, 0.193, 22.402], [6.806, 4.027, 21.919], [8.503, 2.706, 19.818], [3.369, 9.062, 19.751], [1.554, 9.323, 23.873], [8.779, 8.352, 15.384], [8.501, 5.182, 20.279], [3.306, 9.277, 21.918], [10.306, 2.778, 23.503], [1.446, 6.424, 18.541], [1.555, 5.443, 22.403], [1.555, 6.882, 23.927], [1.949, 1.094, 16.231], [3.409, 6.974, 16.008], [0.266, 8.882, 16.337], [6.842, 4.446, 14.061], [1.698, 7.078, 16.57], [0.022, 10.285, 18.112], [5.98, 4.136, 16.231], [7.259, 0.507, 15.514], [3.35, 2.035, 16.206], [6.879, 7.692, 18.166], [6.528, 9.028, 16.193], [1.252, 3.477, 14.991], [6.512, 2.59, 17.926], [3.348, 2.663, 17.828], [3.313, 0.09, 18.436], [0.484, 1.944, 14.478], [6.863, 3.785, 12.559], [8.542, 1.262, 17.988], [2.916, 5.727, 14.696], [3.74, 3.269, 14.898], [4.685, 1.077, 16.304], [3.85, 8.325, 15.261], [6.976, 2.134, 12.923]]}, "structure_after_r2SCAN": {"cell_angstrom": [10.5, 10.5, 29.0], "elements": "O O Si O O O O O O O Si O O O Si Si O O Si Si O O Si Si O O Si O Si Si O Si Si Si Si Si O Si Si O Si O Si O O O O O Si O O O O O O Si O O O O O O O Si O O Si O O O O O Hf O O Hf O O O O O Hf Hf Hf O Hf O O O O Hf O O O Hf O O Hf Hf O O O O O O O Hf O O O Hf Hf Hf O O O O O O O O Hf O O O Hf Hf Hf O Hf O Hf O O Hf O O O O Hf Hf Hf O O V Ca O O O Ca O V O Ca O O O O V V Ca O O O O O", "tags": "0101110100101101000010010111110001110000000001010000111101111101111110002112122122111122222122111122112112122111211221212211211212222112112212211111111111111111111111", "positions_angstrom": [[8.918, 8.432, 8.251], [3.234, 0.05, 12.057], [9.775, 1.052, 7.018], [7.943, 10.121, 10.0], [9.068, 9.862, 13.05], [5.597, 0.616, 10.888], [4.837, 8.443, 7.849], [9.73, 7.317, 12.945], [6.283, 1.078, 8.465], [0.777, 1.049, 6.43], [6.456, 7.815, 11.86], [5.702, 6.305, 5.421], [0.767, 0.377, 10.939], [5.032, 6.39, 9.78], [7.134, 6.383, 6.293], [1.635, 10.25, 12.16], [3.78, 4.45, 5.166], [2.109, 9.531, 5.305], [1.842, 8.138, 6.147], [5.511, 2.351, 7.82], [7.152, 8.22, 13.249], [2.535, 3.349, 7.12], [4.111, 5.93, 5.817], [8.765, 3.364, 10.269], [6.579, 3.515, 7.597], [1.4, 8.638, 12.195], [0.464, 1.477, 9.808], [3.393, 5.882, 11.572], [8.726, 8.391, 13.673], [8.58, 8.637, 9.812], [4.159, 5.885, 7.441], [8.142, 3.76, 7.319], [2.794, 3.078, 8.689], [2.49, 4.126, 14.074], [2.088, 5.01, 11.218], [0.271, 7.551, 11.717], [8.94, 2.442, 6.718], [2.239, 0.499, 6.004], [9.228, 8.556, 6.661], [8.087, 7.658, 5.891], [5.133, 6.892, 8.284], [8.111, 5.044, 6.294], [3.501, 2.99, 5.855], [4.367, 2.756, 8.888], [4.866, 2.257, 6.345], [10.271, 2.799, 10.451], [2.849, 6.98, 5.498], [5.405, 4.066, 11.394], [3.508, 9.333, 8.179], [3.264, 0.193, 7.285], [6.653, 6.576, 7.835], [2.259, 8.384, 7.716], [7.45, 7.739, 10.573], [9.986, 8.282, 10.507], [2.043, 3.97, 12.487], [4.405, 10.04, 11.082], [0.204, 7.961, 6.203], [2.337, 4.277, 9.758], [7.696, 2.157, 10.314], [5.933, 6.337, 12.176], [5.148, 8.719, 11.605], [1.238, 0.488, 13.553], [8.663, 4.085, 8.83], [6.892, 0.83, 9.938], [3.583, 9.712, 9.718], [8.302, 4.311, 11.512], [4.908, 5.607, 11.184], [1.881, 1.832, 9.138], [0.876, 6.11, 11.233], [9.102, 10.183, 6.408], [2.8, 1.732, 5.073], [9.939, 0.973, 8.638], [10.25, 7.883, 23.136], [5.068, 10.316, 19.901], [10.422, 2.317, 17.832], [6.749, 2.635, 23.139], [10.165, 5.05, 17.964], [1.502, 3.928, 23.51], [3.25, 1.16, 21.749], [8.487, 7.708, 19.799], [10.248, 9.134, 21.553], [3.25, 2.634, 23.137], [5.064, 1.03, 18.188], [10.199, 8.96, 19.45], [1.619, 7.802, 19.401], [8.482, 6.326, 18.371], [8.5, 1.489, 23.563], [3.25, 6.411, 21.751], [6.751, 6.41, 21.75], [8.498, 9.178, 23.511], [8.5, 5.298, 22.038], [8.519, 10.218, 19.811], [10.25, 6.412, 21.747], [1.498, 1.487, 23.561], [1.402, 1.029, 18.226], [9.692, 1.158, 15.384], [3.202, 5.246, 18.021], [10.218, 3.564, 19.392], [3.25, 7.884, 23.138], [4.999, 1.488, 23.562], [1.409, 10.29, 19.909], [1.457, 5.03, 19.892], [10.249, 1.161, 21.75], [3.771, 7.82, 17.553], [6.803, 5.029, 17.871], [5.0, 6.738, 23.563], [5.083, 6.373, 18.263], [6.749, 9.133, 21.554], [10.249, 3.885, 21.556], [5.032, 7.785, 19.73], [6.807, 8.965, 19.458], [8.25, 0.943, 13.881], [6.751, 7.883, 23.138], [4.985, 6.107, 16.128], [9.885, 2.325, 13.215], [4.995, 3.929, 23.511], [8.496, 3.93, 23.513], [6.532, 10.173, 17.824], [6.75, 1.161, 21.751], [4.906, 2.513, 19.605], [8.502, 6.737, 23.563], [5.0, 0.048, 22.038], [10.095, 7.546, 17.866], [1.662, 2.512, 19.615], [3.249, 3.884, 21.553], [3.245, 3.778, 19.469], [6.749, 3.592, 19.387], [1.498, 0.048, 22.035], [5.03, 5.047, 19.87], [4.999, 5.298, 22.038], [4.999, 9.178, 23.511], [8.498, 0.049, 22.038], [6.749, 3.883, 21.555], [8.433, 2.561, 19.493], [3.337, 8.946, 19.396], [1.498, 9.178, 23.509], [8.77, 8.304, 15.254], [8.454, 5.036, 19.911], [3.25, 9.132, 21.554], [10.25, 2.634, 23.139], [1.331, 6.249, 18.169], [1.499, 5.298, 22.038], [1.498, 6.738, 23.563], [1.818, 0.983, 15.99], [3.449, 6.953, 15.751], [0.294, 8.793, 16.058], [6.858, 4.516, 13.936], [1.721, 7.038, 16.283], [-0.041, 10.141, 17.796], [5.886, 4.009, 15.973], [7.102, 0.3, 15.156], [3.278, 1.882, 15.879], [6.84, 7.558, 17.837], [6.359, 8.839, 15.884], [1.248, 3.361, 14.866], [6.456, 2.442, 17.581], [3.364, 2.598, 17.442], [3.247, 0.001, 18.101], [0.421, 1.84, 14.399], [6.858, 3.818, 12.465], [8.481, 1.081, 17.718], [2.888, 5.596, 14.505], [3.725, 3.104, 14.574], [4.576, 0.885, 15.952], [3.884, 8.227, 14.864], [6.973, 2.187, 12.85]]}, "run_times": ["melt and quench of 2 cells with the learned potential PET-MAD, 64 runs (166 atoms): 2,355 to 5,177 s each on 4 vCPUs (AMD EPYC, Intel Xeon).", "r²SCAN relaxation, 128 runs (166 atoms): 123 to 894 s each on 16 vCPUs (AMD EPYC, Intel Xeon).", "HSE06 single point, 4 runs (166 atoms): 862 to 1,132 s each on 16 vCPUs (Intel Xeon)."]}